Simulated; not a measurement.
{"formula": "Ni2CuAgN", "space_group": "P4/mmm", "property": "optical response and colour of a metal", "method": {"name": "r²SCAN", "program": "dft", "known_error": "In our tests on 21 metals, its reflectance near 633 nm missed the measured one by 4 percentage points in the median, but by 19 to 28 in copper, TiN and AuAl₂, and in an earlier test by 38 in VN."}, "notes": ["The spectrum is that of independent particles, without local fields or spin–orbit coupling. The free electrons' damping isn't calculated, but taken as 0.1 eV. The transitions between bands are smeared by 0.1 eV, and their lifetimes, which would smooth peaks and dips, are left out.", "A reflectance is a flat surface's at normal incidence, and the colour is that of its mirror reflection in daylight. They and ε are means over polarisations. The film is free-standing and has that mean ε, and the sunlight is AM1.5G. The sphere is far smaller than the wavelength, and a value for a range is a mean over photon energy. The dip is the lowest clear local minimum from 390 to 750 nm, and its place is only rough.", "r²SCAN puts the filled d bands of Cu and Ag too high, so any transitions from them begin too low, in a true metal by some tenths of an eV. These are the figures of the magnetic order that is given, and can change much with that order. The plasma energy and colour can be far off if the moments are false.", "The lowest plasmon is taken as the first energy at which ε₁ rises through zero with an ε₂ under 2, or under 5 if that zero is sharp. The strongest peak of energy loss can lie far higher. Over 8 eV ε₁ often grazes zero, so the plasmon can be many eV wide, and another zero could have counted. Its energy hasn't been tested against measurement."], "caution": "The crystal's structure or ground state is in some doubt; see the notes after the results.", "structure": {"cell": {"a": 3.758, "c": 3.947}, "sites": [["Ni", "2e", 0, 0.5, 0.5], ["Cu", "1a", 0, 0, 0], ["Ag", "1c", 0.5, 0.5, 0], ["N", "1b", 0, 0, 0.5]], "relaxed_in": "r²SCAN", "starting_structure": "a calculated one from the Alexandria database"}, "values": {"unscreened_plasma_energy_of_free_electrons_eV": 3.31, "least_unscreened_plasma_energy_over_polarisations_eV": 2.31, "polarisation_of_plasmon_and_onset": "across c", "lowest_plasmon_eV": 11.03, "interband_onset_eV": null, "reflectance_percent": {"450 nm": 40, "550 nm": 47, "633 nm": 43, "650 nm": 42}, "permittivity_at_633_nm": {"ε1": 5.7, "ε2": 14}, "dip_in_reflectance": {"wavelength_nm": 410, "reflectance_percent": 33}, "interband_ε2": {"0.5 eV": 33, "0.75 eV": 27, "1 eV": 25, "1.25 eV": 18, "1.5 eV": 14, "2 eV": 14, "3 eV": 7.9, "5 eV": 7.5}, "colour_CIELAB": {"L*": 74, "a*": -6, "b*": 7, "C*": 9}, "sunlight_absorbed_by_an_opaque_piece_percent": 51, "daylight_through_a_10_nm_film_percent": 30, "width_of_hyperbolic_range_eV": 0.0, "absorption_of_a_small_sphere_in_water_um2_per_um3": {"400 to 700 nm": 19, "700 to 1350 nm": 7.7}, "mean_interband_ε2_from_800_to_2500_nm": 23}, "ground_state": {"method": "r²SCAN", "program": "dft", "energy_above_hull_meV_per_atom": 43, "magnetic_order": "ferromagnetic", "kind_of_order_is_decided_in_this_method": false}, "notes_on_the_results": {"notes": ["The free electrons' plasma energy is 3.31 eV (3.7 across c and 2.3 along c). The plasmon is given for light polarised across c, where the crystal conducts best. That polarisation's ε₁ first rises through zero at 1.62 eV, but with an ε₂ of 12 that is too damped to count as a plasmon. The lowest zero that is sharp, or has little loss, is the plasmon at 11.03 eV.", "Up to 8 eV, the mean ε₂ of the transitions between bands has a local peak of 10 at 4.1 eV. For light polarised across c, the ε₂ of the transitions between bands is already over 1 at 0.3 eV, the lowest energy that is looked at, so no onset is given. A clear window, in which it stays under 1 just above the plasmon, is looked for only where the plasmon lies under 5 eV.", "At 633 nm, depending on the polarisation, it reflects 42% across c and 45% along c, a contrast of 3 points.", "The absorption of a small sphere of it in water has no strong, clear peak between 0.5 and 5 eV, but rises to 66 μm² per μm³ by 5 eV. The sphere's plasmon needs ε₁ near −3.5 and a small ε₂.", "From 0.42 eV to 1.61 eV, ε₁ is negative for one polarisation and positive for another, and that is the widest of several such stretches. But to count as hyperbolic it has to be larger in size than ε₂ in both, and no such range is 0.05 eV wide. Within that stretch it comes nearest at 0.49 eV, where ε is −38 + 56i across c and 9.9 + 14i along c.", "The remaining notes are on the crystal's structure and ground state.", "The magnetic order is undecided, since the lowest states are too close to rank with confidence. DFT often gives a metal weak moments that the real one lacks, so this one's may not be real."]}, "run_times": {"this_property": ["r²SCAN single point with independent-particle optics (5 atoms, 1,568 k-points, 392-point k-mesh for the optics, 70 bands, k·p interpolation between the k-points, spin-polarised): 85 s on 4 vCPUs (AMD EPYC)."]}}